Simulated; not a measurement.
{"formula": "TiNiIrAl", "space_group": "F-43m", "property": "band gap and magnetic moments under pressure", "method": {"name": "r²SCAN, from cells of slightly less and more volume with the shape and atoms relaxed, at 0 K", "program": "dft", "known_error": "In our tests of r²SCAN on nine mostly stiff crystals without moments, the gap's dE/d ln V was on average 1.0 eV from the measured one and its dE/dP 7 meV per GPa, though a soft crystal's error per GPa can be many times that, and those tests say nothing of a magnet's slopes."}, "notes": ["The slopes leave out spin–orbit coupling, which can change them.", "The remaining notes are on the crystal's structure and ground state.", "r²SCAN can choose the wrong magnetic order, or give one to a crystal that really has none."], "caution": "Some of these results are doubtful; see the notes after them.", "values": {"gap_slope_with_pressure_meV_per_GPa": -1.2, "gap_slope_with_log_volume_eV": 0.24, "least_direct_gap_slope_with_log_volume_eV": 0.27, "log_moment_slope_with_log_volume": 0.84, "hydrostatic_bulk_modulus_GPa": 211}, "structure": {"cell": {"a": 6.001}, "sites": [["Ti", "4a", 0, 0, 0], ["Ni", "4c", 0.25, 0.25, 0.25], ["Ir", "4d", 0.75, 0.75, 0.75], ["Al", "4b", 0.5, 0.5, 0.5]], "relaxed_in": "r²SCAN", "starting_structure": "a calculated one from the Open Quantum Materials Database"}, "ground_state": {"method": "r²SCAN", "program": "dft", "energy_above_hull_meV_per_atom": 0, "band_gap_eV": 0.27, "band_gap_with_spin_orbit_eV": 0.21, "magnetic_order": "antiferromagnetic"}, "notes_on_the_results": {"notes": ["With 1% less and more volume (steps of 0.01 in ln V), and the shape and atoms relaxed, in the same magnetic order, the pressure changes by +2.16 and −2.07 GPa, which is a bulk modulus of 211 GPa.", "The r²SCAN gap changes by −3 meV when squeezed and by +2 meV when stretched, so dE/d ln V is 0.24 eV and dE/dP is −1.2 meV per GPa.", "The least direct gap changes by −3 meV when squeezed and by +3 meV when stretched, so its dE/d ln V is 0.27 eV and its dE/dP is −1.3 meV per GPa.", "The integral of the spin density's size, which is 0.31 μB per atom, changes by −0.84% when squeezed and by +0.83% when stretched, so d ln m/d ln V is 0.84.", "A slope of under 1 eV in the volume is within the method's error, so even its sign is unsure.", "The remaining notes are on the crystal's structure and ground state.", "Calculated moments can open a gap as narrow as this crystal's in one that is really a metal, as r²SCAN's do in TaSe₂, though a real gap may also be wider."]}, "run_times": {"this_property": ["r²SCAN relaxation in a fixed cell, 5 runs (8 atoms, 392 k-points, spin-polarised): from 8 s (1 step) to 17 s (3 steps) on 16 vCPUs (AMD EPYC), summing to 57 s.", "r²SCAN single point with band energies, 3 runs (8 atoms, 392 k-points, spin-polarised): from 15 s (bands at 154 k-points) to 18 s (bands at 153 k-points) on 16 vCPUs (AMD EPYC), summing to 50 s.", "Together these used 29 vCPU-minutes."]}}